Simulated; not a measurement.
{"formula": "ZnSnO3", "space_group": "R-3", "property": "point defect", "of": {"defect": "Ni on Sn's site"}, "method": {"name": "r²SCAN supercell at one k-point, searched from several starting structures in PBEsol, corrected for its size, and set against HSE06's band edges", "program": "VASP 6.6.1, with our DFT code for the band edges and the permittivity, and pydefect 0.10.1 for the correction", "known_error": "Twenty-nine levels of Ti to Cu, nearly all in tetrahedral semiconductors, were 0.2 eV from measured ones on average, but both in gaps of over 3.5 eV were 0.8 too high; formation energies were 0.5 eV off for Schottky and Frenkel pairs, nearly all in halides, and a like calculation of neutral oxygen vacancies was 0.8 eV off."}, "notes": ["Charges from +4 to −4 were calculated, in a supercell of 80 atoms whose images lie 10.6 Å apart. There, at one mean-value k-point, away from Γ, VASP relaxed 46 defect structures with PBEsol, and then, with r²SCAN, the best at each charge that the defect held. A relaxation stops, often at its first step in the second functional, once it is predicted to gain under 4 meV more in the first or 8 meV in the second, and that gain is counted. One that runs out of steps may have up to 50 meV left. The size correction (after Kumagai and Oba) uses a static permittivity of 11.8 to 17.7 by axis.", "Where Ni has a partly filled d or f shell, its levels are less sure, since r²SCAN misplaces such a shell.", "The remaining notes are on the crystal's structure and ground state.", "A real form can lie above another if it is made at high pressure or temperature. DFT can also misrank two forms, as r²SCAN puts rutile above anatase, and hcp Co above bcc.", "The gap of an oxide of Zn, Cd, In or tetravalent Sn in r²SCAN is often half the real one."], "caution": "Some of these results are doubtful; see the notes after them.", "values": {"host_band_gap_eV": 3.35, "stable_charges": [0, -1, -2], "further_charges_may_be_stable": true, "transition_levels": [{"charges": "0/-1", "above_valence_band_eV": 2.48, "below_conduction_band_eV": 0.87}, {"charges": "-1/-2", "above_valence_band_eV": 2.77, "below_conduction_band_eV": 0.58}], "formation_energy_with_fermi_level_at_valence_band_top_eV": {"0": 1.11, "-1": 3.6, "-2": 6.37}, "formation_energy_with_fermi_level_in_mid_gap_eV": 1.11, "growth_for_these_energies": {"favours_the_defect": "most", "chemical_potentials_from_elements_at_0_K_eV": {"Ni": -1.34, "Sn": -3.41}, "in_equilibrium_with": ["the phases into which the crystal would decompose, in its place", "O₂ gas at 1000 K and 1 bar", "solid SnO₂ from the Materials Project", "solid ZnO from the Materials Project", "solid ZnNiSnO₄ (structure by analogy)"]}, "unpaired_electrons": {"0": 0, "-1": 1, "-2": 2}, "capture_of_a_carrier": {"charge_before": -1, "captures": "hole", "zero_phonon_line_eV": 2.48, "relaxation_energy_eV": 0.86, "mean_phonon_energy_meV": 49, "huang_rhys_factor": 17.7, "classical_barrier_to_nonradiative_capture_eV": 0.76, "emission_peak_if_radiative_eV": 1.62, "emission_width_at_300_K_eV": 0.56}}, "structure": {"cell": {"a": 5.3, "c": 14.058}, "sites": [["Zn", "6c", 0, 0, 0.1351], ["Sn", "6c", 0, 0, 0.3503], ["O", "18f", 0.0074, 0.3061, 0.2519]], "relaxed_in": "r²SCAN", "starting_structure": "a calculated one from the Materials Project"}, "ground_state": {"method": "r²SCAN", "program": "our DFT code", "energy_above_hull_meV_per_atom": 55, "magnetic_order": "none"}, "notes_on_the_results": {"notes": ["Aligned by the mean electrostatic potential, HSE06's valence-band top lies 0.91 eV below r²SCAN's, and its conduction-band bottom 0.24 eV above r²SCAN's, whose gap is 2.21 eV with the supercell's settings. These values leave out spin–orbit coupling, which hardly changes the ground state's gap. Unless it is said below, a deep level stays put while those edges move, so its depth changes by that edge's shift.", "At a charge of −2, with two unpaired electrons and 84% of the atoms' spin on one Ni, it has 6 O at 2.06 to 2.13 Å, where Sn had 6 O at 2.04 to 2.12 Å. At a charge of −1, with one unpaired electron and 75% of the atoms' spin on one Ni, it has 6 O at 1.92 to 2.12 Å, where Sn had 6 O at 2.04 to 2.12 Å. At a charge of 0, it has 6 O at 1.91 Å, where Sn had 6 O at 2.04 to 2.12 Å. At a charge of +2, with four unpaired electrons and 44% of the atoms' spin on one Ni and one O, it has 6 O at 1.84 to 2.06 Å, where Sn had 6 O at 2.04 to 2.12 Å.", "These energies put the crystal 55 meV per atom above its competing phases of other formulas, so it is taken as level with them, which narrows the chemical potentials' range or fixes them.", "At a charge of −1 the defect can capture a hole from the valence-band top, which frees 2.48 eV. The atoms then move, by 2.2 amu^½ Å in mass-weighted distance, and give 0.86 eV to phonons, so the emission peaks at 1.62 eV. Of that relaxation, 0.31 eV is the correction for the cell's size, mostly for the ions' polarisation beyond it. The motion and its forces are only those within the cell. By the forces that set off that motion, the phonons' mean energy is 49 meV, and so the Huang–Rhys factor is 18. That makes the band 0.48 eV wide at half its height in the cold, and 0.56 eV at 300 K. The two states' parabolas cross 0.76 eV up, which is the classical barrier to capture without light. Any error in HSE06's gap passes into these energies. Stiff modes rule the phonons' mean energy, so the Huang–Rhys factor is a lower bound. This isn't the light of a transition within Ni's own d or f shells, which wasn't calculated. The hole is taken from its band's edge, though by this method it first traps itself in this crystal, by 0.32 eV, which would lower the zero-phonon line by as much. In our tests in GaN, this method's emission peaks were 0.15 to 0.9 eV too low.", "The energy at a charge of +2 turns on whether one of its orbitals shifts with a band edge from r²SCAN to HSE06, so neither that nor its levels are settled. Whether a charge more positive than 0 is stable isn't known, since that turns on an energy that this method can't give.", "These numbers aren't settled, and are only for information. With the Fermi level at the valence-band top, the formation energy came out at 1.69 eV at a charge of +4, 1.33 eV at +3, 0.48 eV at +2 and 1.08 eV at +1. Counted from the valence-band top, the runs put the level (+2/0) at 0.32 eV.", "With the Fermi level at the valence-band top, the formation energy is 12.36 eV at a charge of −3 and 18.76 eV at −4. By these runs those charges are never stable, and in a larger cell the defect may not keep them.", "O₂ is taken as no richer than at 1000 K and 1 bar, and all else is at 0 K. With the Fermi level less than 0.17 eV below the conduction-band bottom its energy is below zero, so it would form until it had pushed the Fermi level back. No growth is in equilibrium with so unstable a crystal. Its own atoms' chemical potentials are on average 0.06 eV higher than those that are used, and one element's may be many times that, which would shift the formation energies, but not the levels.", "Only the nearest neighbours are listed, so longer bonds may be left out. HSE06 often makes so wide a gap too narrow, by a few tenths of an eV or, in the widest, by over 2 eV, so levels may lie further from one edge or both than is given, and one just inside the true gap may be missed. The edges' error also passes into the formation energies of charged states, and of those with a shallow or localised carrier.", "The remaining notes are on the crystal's structure and ground state.", "Another structure of this formula, one from the Materials Project in space group R3c, lies 23 meV per atom below the crystal."]}, "run_times": {"this_property": ["Our DFT code, r²SCAN single point (10 atoms, 98 k-points): 5 s on 4 vCPUs (AMD EPYC).", "Our DFT code, HSE06 single point with band energies (10 atoms, 98 k-points, bands at 1 k-point): 27 s on 16 vCPUs (AMD EPYC).", "Our DFT code, r²SCAN single point with band energies (10 atoms, 196 k-points, bands at 4 k-points): 8 s on 4 vCPUs (AMD EPYC).", "Our DFT code, r²SCAN DFPT Γ-point phonons, permittivity and Born charges with their ground state (10 atoms, 5×5×5 k-mesh, further k-points of its own for the field's response): 19 s on 16 vCPUs (AMD EPYC).", "pydefect, finite-size charge corrections, 54 runs: 1 to 4 s each on 4 vCPUs, summing to 2.1 min.", "Its runs, timed or not, include those on the perfect crystal, and any on an element, but not those behind its hull of competing phases."]}}